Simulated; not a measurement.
{"formula": "Ti6GaSn", "space_group": "Pm-3", "property": "optical response and colour of a metal", "method": {"name": "r²SCAN", "program": "dft", "known_error": "In our tests on 21 metals, its reflectance near 633 nm missed the measured one by 4 percentage points in the median, but by 19 to 28 in copper, TiN and AuAl₂, and in an earlier test by 38 in VN."}, "notes": ["The spectrum is that of independent particles, without local fields or spin–orbit coupling. The free electrons' damping isn't calculated, but taken as 0.1 eV. The transitions between bands are smeared by 0.1 eV, and their lifetimes, which would smooth peaks and dips, are left out.", "A reflectance is a flat surface's at normal incidence, and the colour is that of its mirror reflection in daylight. They and ε are means over polarisations. The film is free-standing and has that mean ε, and the sunlight is AM1.5G. The sphere is far smaller than the wavelength, and a value for a range is a mean over photon energy.", "These are the figures of the magnetic order that is given, and can change much with that order. The plasma energy and colour can be far off if the moments are false.", "The lowest plasmon is taken as the first energy at which ε₁ rises through zero with an ε₂ under 2, or under 5 if that zero is sharp. The strongest peak of energy loss can lie far higher. Over 8 eV ε₁ often grazes zero, so the plasmon can be many eV wide, and another zero could have counted. Its energy hasn't been tested against measurement.", "The remaining notes are on the crystal's structure and ground state.", "r²SCAN can give a metal moments that are too large, or that the real one lacks, and can choose the wrong order."], "caution": "The crystal's structure or ground state is in some doubt; see the notes after the results.", "values": {"unscreened_plasma_energy_of_free_electrons_eV": 2.82, "lowest_plasmon_eV": 16.63, "interband_onset_eV": null, "reflectance_percent": {"450 nm": 55, "550 nm": 58, "633 nm": 57, "650 nm": 57}, "permittivity_at_633_nm": {"ε1": 0.73, "ε2": 25}, "interband_ε2": {"0.5 eV": 48, "0.75 eV": 39, "1 eV": 34, "1.25 eV": 28, "1.5 eV": 29, "2 eV": 25, "3 eV": 12, "5 eV": 8.1}, "colour_CIELAB": {"L*": 80, "a*": -2, "b*": 3, "C*": 4}, "sunlight_absorbed_by_an_opaque_piece_percent": 43, "daylight_through_a_10_nm_film_percent": 20, "absorption_of_a_small_sphere_in_water_um2_per_um3": {"400 to 700 nm": 15, "700 to 1350 nm": 4.4}, "mean_interband_ε2_from_800_to_2500_nm": 34}, "structure": {"cell": {"a": 5.19}, "sites": [["Ti", "6f", 0.2439, 0, 0.5], ["Ga", "1a", 0, 0, 0], ["Sn", "1b", 0.5, 0.5, 0.5]], "relaxed_in": "r²SCAN", "starting_structure": "a calculated one from the Open Quantum Materials Database"}, "ground_state": {"method": "r²SCAN", "program": "dft", "energy_above_hull_meV_per_atom": 26, "magnetic_order": "ferromagnetic", "kind_of_order_is_decided_in_this_method": false}, "notes_on_the_results": {"notes": ["The mean ε₁ first rises through zero at 0.59 eV, but with an ε₂ of 44 that is too damped to count as a plasmon. The lowest zero that is sharp, or has little loss, is the plasmon at 16.63 eV.", "Up to 8 eV, the mean ε₂ of the transitions between bands has a local peak of 9.9 at 6.4 eV. It is already over 1 at 0.3 eV, the lowest energy that is looked at, so no onset is given. A clear window, in which it stays under 1 just above the plasmon, is looked for only where the plasmon lies under 5 eV.", "The absorption of a small sphere of it in water has no strong, clear peak between 0.5 and 5 eV, but rises to 55 μm² per μm³ by 5 eV. The sphere's plasmon needs ε₁ near −3.5 and a small ε₂.", "The remaining notes are on the crystal's structure and ground state.", "The magnetic order is undecided, since the lowest states are too close to rank with confidence."]}, "run_times": {"this_property": ["r²SCAN single point with independent-particle optics (8 atoms, 864 k-points, 126 bands, k·p interpolation between the k-points, spin-polarised): 2.2 min on 4 vCPUs (Intel Xeon)."]}}